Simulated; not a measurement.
{"formula": "Ca2AgBiS4", "space_group": "Fmm2", "property": "point defect", "of": {"defect": "Sn on Bi's site"}, "method": {"name": "HSE06 supercell at one k-point, with the atoms held where r²SCAN left them after a search in PBEsol, and corrected for its size", "program": "VASP 6.6.1, with our DFT code for the band gap and the permittivities, and pydefect 0.10.1 for the correction"}, "notes": ["Charges from +1 to −1 were calculated, in a supercell of 48 atoms whose images lie 10.6 Å apart. There, at one mean-value k-point, away from Γ, VASP relaxed nine defect structures with PBEsol, and then, with r²SCAN, the best at each charge that the defect held. A relaxation stops, often at its first step in the second functional, once it is predicted to gain under 4 meV more in the first or 8 meV in the second, and that gain is counted. One that runs out of steps may have up to 50 meV left. The size correction (after Kumagai and Oba) uses a static permittivity of 26 to 71 by axis.", "Only the nearest neighbours are listed, so longer bonds may be left out.", "The remaining notes are on the crystal's structure and ground state.", "The ground state's two gaps alone don't show whether spin–orbit coupling has inverted the bands.", "r²SCAN puts Cu's and Ag's filled d levels too high, so such a compound's gap is typically 0.6 to 1.1 eV too narrow, and can close.", "With spin–orbit coupling a gap in r²SCAN is usually too narrow, unless the bands are inverted, so it needn't be nearer the real one than the gap without."], "structure": {"cell": {"a": 8.003, "b": 11.466, "c": 8.03}, "sites": [["Ag", "4a", 0, 0, 0], ["Ca", "8b", 0.25, 0.25, 0.2178], ["Bi", "4a", 0, 0, 0.4846], ["S", "8c", 0, 0.2459, 0.4687], ["S", "8d", 0.2394, 0, 0.7117]], "relaxed_in": "r²SCAN", "starting_structure": "a calculated one from the Alexandria database"}, "values": {"host_band_gap_eV": 1.31, "stable_charges": [1, -1], "further_charges_may_be_stable": true, "transition_levels": [{"charges": "+1/-1", "above_valence_band_eV": 0.63, "below_conduction_band_eV": 0.67}]}, "ground_state": {"method": "r²SCAN", "program": "our DFT code", "energy_above_hull_meV_per_atom": 13, "magnetic_order": "none"}, "notes_on_the_results": {"notes": ["VASP then ran HSE06 on three of the defect's structures and on the perfect cell, with the atoms held. Those are the states that were stable in r²SCAN or might become so, and the hybrid hasn't tested any other charge. The valence-band top is the perfect cell's highest level, moved by r²SCAN's step from its k-point to the true top, and the gap of 1.3 eV is HSE06's by our DFT code. These values leave out spin–orbit coupling, which narrows the ground state's gap by 0.68 eV.", "As the Fermi level rises through the gap, the defect's charge goes from +1 to −1. (+1/−1) lies 0.63 eV above the valence-band top and 0.67 eV below the conduction-band bottom. It takes more than one electron at once, but there the charge 0 lies 0.06 eV higher, so near that a negative U isn't shown.", "Counting from the valence-band top, the study from r²SCAN's energies, in the same gap, has (+1/0) at 0.62 eV; (0/−1) at 0.64 eV. Not all of that study's levels are settled.", "At a charge of −1, it has 6 S at 2.64 to 3.07 Å, where Bi had 6 S at 2.65 to 3.02 Å. At a charge of +1, it has 5 S at 2.45 to 3.01 Å, where Bi had 6 S at 2.65 to 3.02 Å (of which 1 S is now 3.24 Å away)."], "on_the_method": {"known_error": "Twenty donors' levels were 0.13 eV from measured ones on average, but the eight deeper than 0.1 eV were 0.3 off and the worst 1.2."}}, "run_times": {"this_property": ["Our DFT code, r²SCAN single point (8 atoms, 4×4×4 k-mesh): 14 s on 4 vCPUs (AMD EPYC).", "Our DFT code, HSE06 single point with band energies (8 atoms, 75 k-points, bands at 7 k-points): 79 s on 16 vCPUs (AMD EPYC).", "Our DFT code, HSE06 single point (8 atoms, 75 k-points): 37 s on 16 vCPUs (AMD EPYC).", "Our DFT code, r²SCAN single point with band energies (8 atoms, 5×5×5 k-mesh, bands at 4 k-points): 10 s on 4 vCPUs (AMD EPYC).", "Our DFT code, r²SCAN DFPT Γ-point phonons, permittivity and Born charges with their ground state (8 atoms, 128 k-points, 9×9×9 k-mesh for the density and further k-points of its own for the field's response): 2.1 min on 16 vCPUs (AMD EPYC).", "Our DFT code, r²SCAN DFPT Γ-point phonons with their ground state (8 atoms, 432 k-points): 50 s on 16 vCPUs (AMD EPYC).", "pydefect, finite-size charge corrections, 10 runs: 2 to 3 s each on 4 vCPUs, summing to 23 s.", "Its runs, timed or not, include those on the perfect crystal, and the semilocal search for the defect's structures."]}}